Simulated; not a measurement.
{"material": "amorphous SiO₂/largely crystalline HfO₂ with an oxide layer of 75% Nb and 25% Y", "family": "dipole layers between amorphous silica and largely crystalline hafnia", "design": {"dopant": "Y", "codopant": "Nb", "share": 75}, "added_cations_1e14_per_cm2": {"Nb": 5.44, "Y": 1.81}, "method": "Learned potentials made this structure. NEP89 quenched the two films, and PET-MAD relaxed them, and then, with every mass set to 25 u, melted the middle of the stack at 5000 K, held it at 3200 K for 4.5 ps, cooled it to 1400 K in 9 ps and then to 100 K, and relaxed it. r²SCAN at 500 eV (PAW, Γ point, dipole correction) then relaxed it for up to 12 steps, towards 0.12 eV/Å. Atoms tagged 0 stayed where the potentials put them, and those tagged 2 moved as one body. The undoped stacks' and crystalline oxides' values were calculated beforehand in the DFT code, with the same PAW files. A threshold shift is the vacuum step of a blank, which is the same stack with a layer of HfO₂, less this stack's.", "check_against_measurements": "This method missed its check: for six elements, differences between mean shifts were 0.32 V off, where 0.25 was allowed and predicting no change gives 0.44. That supports a large change's direction, and not its size. The other quantities are unchecked. No measured shift was compared for Nb. Measured with Y alone, in other stacks: −0.14 V for 0.1 nm of its oxide, and −0.22 V for 0.7 nm (Zheng et al., IEEE Transactions on Electron Devices, 2022).", "limits": "There is no silicon channel, gate metal or fixed charge, and the layer was put at the interface by hand. The potentials have no explicit long-range electrostatics. PET-MAD's energies favour large dipoles more than r²SCAN's do, so it probably exaggerates differences between layers. The slab's free faces can set its gap. The melt's height is fixed by an assumed volume for each oxide, which the added thickness mostly repeats.", "note": "This is one small glass. Its step scatters from glass to glass by 0.6 to 1.2 V, depending on the layer, so only the mean of many is a prediction. A state's shares are as the DFT code divides it among the atoms, and another division would give other shares.", "zero_of_the_shifts": "The blank only adds HfO₂ to HfO₂, which should shift nothing, yet its vacuum step lies 0.26 ± 0.05 V from that of the stack with no layer, for an unknown cause. So the zero of these shifts is unsure by about that much, and those from the blank were mostly more negative than the measured ones. This layer's mean shift is negative from the blank and positive from the stack with no layer, so the calculation doesn't show which way it moves a threshold.", "threshold_shift_of_all_cells_V": {"mean": -0.268, "standard_error": 0.062, "cells": 126, "mean_from_the_stack_with_no_layer": 0.007}, "r2SCAN": {"vacuum_step_hafnia_less_silica_eV": -1.291, "slab_gap_eV": 3.386, "highest_filled_state_shares": {"Si": 0.0, "O": 0.96, "Hf": 0.02, "Nb": 0.02, "Y": 0.0}, "lowest_empty_state_shares": {"Si": 0.0, "O": 0.33, "Hf": 0.06, "Nb": 0.61, "Y": 0.0}, "threshold_shift_V": -0.542, "largest_force_left_eV_per_angstrom": 0.07, "dopants": {"Nb": {"effective_coordination_number": 4.89, "oxygen_bond_angstrom": 1.933, "share_of_its_oxygens_on_Si": 0.18, "share_of_its_oxygens_on_Hf": 0.64}, "Y": {"effective_coordination_number": 5.67, "oxygen_bond_angstrom": 2.269, "share_of_its_oxygens_on_Si": 0.31, "share_of_its_oxygens_on_Hf": 0.54}}, "Si_O_Si_bridges": 45, "oxygens_on_one_Si": 6, "O_O_bonds": 0}, "structure_from_the_learned_potentials": {"cell_angstrom": [10.5, 10.5, 30.0], "elements": "Si O O O O Si O Si O O O O O O O O Si O O O O Si Si O Si Si Si Si O O O O O O O O O Si O O O Si Si O O O Si O Si Si Si Si O O Si O O O O O O O Si Si O O Si Si O Si O O Hf O O O Hf O O Hf O Hf Hf Hf O O O Hf Hf Hf O O O O O O O O O O O Hf O Hf Hf O O O Hf Hf O Hf O Hf O O O O O Hf Hf O O O O O Hf O O O O Hf Hf O Hf O O O O O O O Hf Hf Nb O Nb Nb Y O O O O Y O Nb Nb O O O O O O O O O O O Nb O", "tags": "11111001100110100000000001110111011111111100100110011011011010110000000121211111112121121212121212212222112111111121222221222111221221112222122211111111111111111111111111", "positions_angstrom": [[1.617, 9.522, 11.538], [6.34, 3.1, 11.167], [3.216, 7.667, 19.105], [2.282, 8.02, 11.384], [4.01, 0.248, 10.364], [8.188, 0.898, 6.986], [1.486, 5.811, 5.337], [3.655, 1.042, 11.704], [0.932, 6.067, 12.429], [5.612, 6.841, 7.334], [10.018, 4.666, 8.597], [8.692, 3.523, 10.49], [0.725, 1.96, 14.495], [2.063, 1.444, 7.957], [8.759, 9.15, 10.547], [3.98, 1.221, 6.009], [5.26, 0.381, 6.579], [0.76, 6.857, 7.653], [5.217, 0.581, 8.18], [10.128, 4.132, 6.09], [8.543, 2.496, 7.313], [6.962, 6.324, 8.132], [1.515, 7.2, 6.246], [6.756, 0.891, 6.174], [4.861, 9.972, 9.288], [2.046, 6.404, 11.324], [9.731, 2.345, 10.928], [9.119, 9.942, 11.936], [9.312, 0.175, 6.012], [3.17, 2.589, 11.424], [7.414, 5.251, 12.126], [3.302, 5.403, 11.637], [3.102, 7.544, 6.46], [2.322, 6.978, 16.897], [5.022, 1.201, 12.559], [2.561, 0.056, 12.408], [6.24, 9.405, 9.923], [0.769, 3.291, 13.584], [1.479, 10.21, 10.085], [0.031, 1.797, 9.594], [6.801, 5.358, 9.541], [5.844, 2.608, 12.64], [1.259, 4.335, 6.051], [4.125, 8.691, 8.595], [1.512, 5.88, 9.903], [7.865, 5.227, 7.267], [2.407, 1.551, 6.327], [9.141, 6.609, 13.478], [7.756, 5.801, 13.607], [0.943, 5.465, 8.474], [9.067, 4.085, 7.346], [7.728, 9.166, 9.317], [8.16, 9.629, 13.159], [0.387, 9.993, 7.876], [0.145, 6.158, 13.806], [4.702, 1.644, 16.165], [1.448, 0.438, 5.631], [9.039, 1.048, 11.598], [4.831, 3.809, 13.075], [7.754, 7.709, 8.565], [0.165, 3.023, 12.102], [8.077, 10.421, 8.331], [7.314, 4.363, 10.761], [3.392, 3.944, 12.358], [0.643, 8.482, 5.694], [5.111, 9.277, 6.255], [0.287, 9.986, 6.253], [4.492, 8.036, 7.138], [2.027, 2.975, 5.593], [0.948, 0.635, 8.878], [1.867, 4.512, 7.554], [2.277, 3.827, 13.506], [8.413, 9.689, 23.124], [5.447, 6.496, 17.746], [4.532, 9.682, 24.61], [0.678, 9.605, 20.743], [10.109, 0.89, 20.513], [5.437, 4.03, 15.868], [0.732, 7.23, 14.835], [1.712, 6.041, 18.628], [8.219, 8.059, 19.132], [4.63, 7.89, 20.554], [0.578, 0.927, 24.221], [2.153, 9.678, 19.217], [7.298, 0.94, 22.841], [0.66, 6.236, 20.383], [6.149, 4.341, 19.079], [5.829, 0.935, 24.235], [4.672, 4.524, 20.491], [3.17, 6.173, 23.13], [3.424, 9.687, 20.911], [1.723, 9.675, 24.649], [5.951, 2.629, 20.785], [4.532, 6.176, 24.612], [3.527, 6.177, 21.101], [1.724, 6.172, 24.649], [0.718, 2.635, 20.703], [6.977, 6.188, 24.663], [1.727, 2.674, 24.648], [8.536, 0.767, 19.166], [4.582, 4.432, 22.647], [0.58, 7.925, 24.226], [4.578, 0.93, 22.649], [0.579, 4.425, 24.224], [7.361, 2.685, 19.297], [4.423, 6.586, 15.5], [4.535, 2.684, 24.604], [6.911, 0.414, 16.164], [4.956, 0.056, 17.314], [9.944, 7.925, 20.438], [5.613, 8.911, 18.734], [4.782, 1.009, 20.585], [3.206, 9.509, 17.373], [10.061, 4.395, 20.485], [9.825, 0.939, 22.637], [3.427, 2.686, 20.914], [9.829, 7.934, 22.642], [4.582, 7.924, 22.652], [9.782, 9.688, 24.595], [5.829, 4.435, 24.237], [8.415, 6.188, 23.13], [3.22, 4.531, 19.028], [7.3, 7.936, 22.844], [6.978, 2.686, 24.657], [6.975, 9.686, 24.654], [8.677, 9.642, 21.023], [2.147, 2.685, 19.165], [6.132, 0.904, 18.88], [2.051, 0.925, 22.833], [9.783, 6.183, 24.603], [8.69, 2.698, 20.927], [8.413, 2.689, 23.126], [3.168, 9.676, 23.132], [0.639, 8.265, 18.615], [7.335, 6.04, 19.084], [8.673, 4.386, 18.978], [9.827, 4.437, 22.641], [2.056, 7.924, 22.84], [7.3, 4.442, 22.846], [2.052, 4.424, 22.835], [7.442, 2.891, 17.161], [9.786, 2.685, 24.597], [5.831, 7.932, 24.239], [3.168, 2.676, 23.126], [7.291, 9.75, 19.554], [7.664, 5.917, 17.066], [6.422, 2.234, 15.737], [0.218, 8.001, 16.533], [7.3, 9.025, 14.968], [7.779, 4.724, 14.827], [0.04, 4.577, 14.399], [3.554, 0.939, 18.964], [5.256, 8.954, 16.054], [9.268, 4.424, 16.692], [8.679, 6.153, 20.885], [0.815, 1.352, 16.328], [4.085, 7.677, 17.044], [6.883, 2.35, 13.858], [10.474, 6.196, 17.342], [0.706, 9.916, 16.357], [5.947, 6.391, 20.512], [6.704, 6.866, 14.285], [0.169, 9.47, 12.25], [8.987, 8.323, 16.18], [0.948, 0.844, 18.886], [0.753, 4.184, 18.74], [6.082, 9.788, 20.993], [9.872, 2.255, 16.844], [6.059, 5.71, 15.917], [2.147, 2.333, 17.088]]}, "structure_after_r2SCAN": {"cell_angstrom": [10.5, 10.5, 30.0], "elements": "Si O O O O Si O Si O O O O O O O O Si O O O O Si Si O Si Si Si Si O O O O O O O O O Si O O O Si Si O O O Si O Si Si Si Si O O Si O O O O O O O Si Si O O Si Si O Si O O Hf O O O Hf O O Hf O Hf Hf Hf O O O Hf Hf Hf O O O O O O O O O O O Hf O Hf Hf O O O Hf Hf O Hf O Hf O O O O O Hf Hf O O O O O Hf O O O O Hf Hf O Hf O O O O O O O Hf Hf Nb O Nb Nb Y O O O O Y O Nb Nb O O O O O O O O O O O Nb O", "tags": "11111001100110100000000001110111011111111100100110011011011010110000000121211111112121121212121212212222112111111121222221222111221221112222122211111111111111111111111111", "positions_angstrom": [[1.544, 9.523, 11.562], [6.18, 3.069, 11.046], [2.88, 7.795, 18.863], [2.197, 8.02, 11.407], [3.958, 0.236, 10.336], [8.188, 0.898, 6.986], [1.486, 5.811, 5.337], [3.575, 1.017, 11.676], [0.746, 6.07, 12.306], [5.612, 6.841, 7.334], [10.018, 4.666, 8.597], [8.548, 3.492, 10.378], [0.42, 1.993, 14.35], [2.063, 1.444, 7.957], [8.764, 9.136, 10.526], [3.98, 1.221, 6.009], [5.26, 0.381, 6.579], [0.76, 6.857, 7.653], [5.217, 0.581, 8.18], [10.128, 4.132, 6.09], [8.543, 2.496, 7.313], [6.962, 6.324, 8.132], [1.515, 7.2, 6.246], [6.756, 0.891, 6.174], [4.861, 9.972, 9.288], [1.964, 6.409, 11.324], [9.641, 2.362, 10.824], [9.062, 9.977, 11.895], [9.312, 0.175, 6.012], [3.05, 2.556, 11.414], [7.186, 5.216, 12.019], [3.191, 5.401, 11.703], [3.102, 7.544, 6.46], [2.0, 7.06, 16.668], [4.95, 1.177, 12.515], [2.525, 0.023, 12.418], [6.239, 9.416, 9.929], [0.566, 3.337, 13.484], [1.429, 10.231, 10.114], [-0.013, 1.806, 9.526], [6.699, 5.35, 9.476], [5.74, 2.602, 12.538], [1.259, 4.335, 6.051], [4.125, 8.691, 8.595], [1.55, 5.883, 9.872], [7.865, 5.227, 7.267], [2.407, 1.551, 6.327], [8.904, 6.632, 13.257], [7.508, 5.866, 13.455], [0.943, 5.465, 8.474], [9.067, 4.085, 7.346], [7.723, 9.168, 9.309], [8.042, 9.693, 13.072], [0.387, 9.993, 7.876], [-0.104, 6.196, 13.64], [4.403, 1.758, 15.933], [1.448, 0.438, 5.631], [8.977, 1.069, 11.517], [4.699, 3.757, 13.03], [7.754, 7.709, 8.565], [0.054, 3.105, 11.963], [8.077, 10.421, 8.331], [7.172, 4.324, 10.666], [3.243, 3.911, 12.358], [0.643, 8.482, 5.694], [5.111, 9.277, 6.255], [0.287, 9.986, 6.253], [4.492, 8.036, 7.138], [2.027, 2.975, 5.593], [0.948, 0.635, 8.878], [1.867, 4.512, 7.554], [2.106, 3.807, 13.485], [8.071, 9.802, 22.882], [5.106, 6.608, 17.514], [4.19, 9.795, 24.368], [0.346, 9.727, 20.499], [9.774, 1.003, 20.271], [5.153, 4.133, 15.725], [0.434, 7.31, 14.647], [1.392, 6.157, 18.415], [7.884, 8.188, 18.904], [4.284, 8.009, 20.312], [0.236, 1.041, 23.979], [1.82, 9.787, 18.958], [6.956, 1.053, 22.598], [0.316, 6.351, 20.152], [5.828, 4.465, 18.879], [5.488, 1.048, 23.992], [4.332, 4.646, 20.253], [2.828, 6.286, 22.888], [3.087, 9.806, 20.66], [1.381, 9.788, 24.406], [5.606, 2.738, 20.573], [4.19, 6.29, 24.369], [3.171, 6.294, 20.849], [1.383, 6.286, 24.406], [0.388, 2.74, 20.458], [6.636, 6.302, 24.42], [1.386, 2.787, 24.405], [8.196, 0.877, 18.946], [4.24, 4.546, 22.404], [0.239, 8.039, 23.983], [4.237, 1.043, 22.407], [0.238, 4.538, 23.982], [7.019, 2.795, 19.103], [4.134, 6.685, 15.245], [4.194, 2.798, 24.361], [6.592, 0.509, 16.019], [4.62, 0.165, 17.081], [9.612, 8.048, 20.202], [5.281, 9.033, 18.507], [4.434, 1.124, 20.346], [2.876, 9.607, 17.122], [9.742, 4.506, 20.257], [9.483, 1.053, 22.395], [3.084, 2.795, 20.67], [9.488, 8.047, 22.399], [4.241, 8.038, 22.41], [9.441, 9.802, 24.353], [5.487, 4.548, 23.994], [8.074, 6.302, 22.888], [2.898, 4.639, 18.789], [6.959, 8.05, 22.602], [6.636, 2.799, 24.414], [6.633, 9.799, 24.411], [8.342, 9.756, 20.787], [1.816, 2.807, 18.921], [5.788, 1.02, 18.668], [1.71, 1.038, 22.591], [9.442, 6.296, 24.361], [8.363, 2.805, 20.704], [8.072, 2.802, 22.883], [2.826, 9.789, 22.889], [0.309, 8.367, 18.391], [7.019, 6.15, 18.889], [8.346, 4.488, 18.777], [9.485, 4.55, 22.398], [1.714, 8.037, 22.598], [6.958, 4.555, 22.603], [1.71, 4.538, 22.592], [7.133, 2.988, 16.996], [9.444, 2.798, 24.355], [5.489, 8.046, 23.996], [2.826, 2.79, 22.884], [6.948, 9.868, 19.328], [7.354, 6.038, 16.89], [6.143, 2.337, 15.57], [-0.12, 8.098, 16.323], [6.975, 9.14, 14.77], [7.505, 4.822, 14.696], [-0.188, 4.63, 14.258], [3.212, 1.041, 18.719], [4.922, 9.064, 15.814], [8.976, 4.516, 16.533], [8.34, 6.274, 20.653], [0.481, 1.425, 16.198], [3.759, 7.774, 16.783], [6.8, 2.402, 13.741], [10.146, 6.308, 17.152], [0.386, 9.984, 16.192], [5.597, 6.522, 20.275], [6.448, 6.954, 14.073], [0.097, 9.518, 12.272], [8.643, 8.4, 15.976], [0.6, 0.956, 18.618], [0.424, 4.3, 18.508], [5.754, 9.903, 20.774], [9.544, 2.351, 16.674], [5.768, 5.81, 15.726], [1.829, 2.459, 16.861]]}, "run_times": ["melt and quench of 2 cells with the learned potential PET-MAD, 64 runs (170 atoms): 3,307 to 7,091 s each on 4 vCPUs (AMD EPYC, Intel Xeon).", "r²SCAN relaxation, 127 runs (170 atoms): 112 to 1,051 s each on 16 vCPUs (AMD EPYC, Intel Xeon).", "HSE06 single point, 4 runs (170 atoms): 429 to 949 s each on 16 vCPUs (AMD EPYC, Intel Xeon)."]}